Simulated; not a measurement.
{"formula": "Y2RhPt3Al4", "space_group": "P-4m2", "property": "relaxed structure and formation energy", "method": {"name": "r²SCAN", "program": "dft", "known_error": "On alloys and other crystals with few anions or none in our tests, it missed measured formation enthalpies by 0.05 eV per atom and volumes by 1.5% on average. Its competing phases and elements may have used any of our builds. Put on one zero, their energies agreed within 0.13 meV per atom in nine of ten, but about one magnetic run in fifty ended in another state."}, "notes": ["A learned potential took the relaxation's first steps, and DFT finished it. No distortion of lower symmetry was looked for, except any that an order of spins or orbitals brings, so the crystal may be unstable against one.", "The values with spin–orbit coupling rest on a further run, with no atom moved. All the others leave it out.", "The hull is built from a list of measured and predicted phases of these elements, in the same method. Most of those were relaxed by a learned potential and then loosely by DFT, which in a few left the potential's cell as it was.", "In our tests the cohesive energies of 22 transition metals missed by 0.4 eV per atom on average, and a compound carries its elements' errors in proportion.", "The states at the Fermi level are averaged over about 0.1 eV.", "A label such as Pt1 counts that element's sites, in the structure's order.", "The formation energy is relative to hcp Y (ferromagnetic in r²SCAN, unlike the real metal; the moments lower that metal by about 40 meV per Y atom), fcc Rh, fcc Pt and fcc Al.", "Our list of phases has no other structure of this formula, so none was compared."], "structure": {"cell": {"a": 4.195, "c": 10.272}, "sites": [["Y", "2g", 0, 0.5, 0.2462], ["Rh", "1a", 0, 0, 0], ["Pt", "1b", 0.5, 0.5, 0], ["Pt", "2g", 0, 0.5, 0.6365], ["Al", "1c", 0.5, 0.5, 0.5], ["Al", "1d", 0, 0, 0.5], ["Al", "2g", 0, 0.5, 0.8745]], "relaxed_in": "r²SCAN", "before_relaxation": {"source": "a calculated one from the Alexandria database", "space_group": "P-4m2", "cell": {"a": 4.208, "c": 10.384}, "sites": [["Y", "2g", 0, 0.5, 0.2456], ["Rh", "1a", 0, 0, 0], ["Pt", "1b", 0.5, 0.5, 0], ["Pt", "2g", 0, 0.5, 0.6362], ["Al", "1c", 0.5, 0.5, 0.5], ["Al", "1d", 0, 0, 0.5], ["Al", "2g", 0, 0.5, 0.8735]]}}, "values": {"formation_energy_eV_per_atom": -1.182, "energy_above_hull_meV_per_atom": 33, "cohesive_energy_eV_per_atom": 5.69, "band_gap_eV": 0.0, "states_at_fermi_level_per_eV_per_atom": 0.64, "unenhanced_sommerfeld_coefficient_mJ_per_K2_per_mol_of_atoms": 1.51, "density_g_per_cm3": 8.95, "volume_Å3_per_atom": 18.07, "magnetic_order": "none", "formation_energy_with_spin_orbit_eV_per_atom": -1.177, "band_gap_with_spin_orbit_eV": 0.0, "states_at_fermi_level_with_spin_orbit_per_eV_per_atom": 0.54, "dimensions_of_bonding": 3, "is_polar": false, "nearest_neighbours_Å": {"Pt–Al": 2.44, "Rh–Al": 2.46, "Y–Pt": 3.2}, "neighbours": {"Y": "6 Pt (4 at 3.20 and 2 at 3.29 Å), 8 Al (4 at 3.21 and 4 at 3.35 Å) and 2 Rh at 3.29 Å", "Rh": "4 Al at 2.46 Å, 4 Pt at 2.97 Å and 4 Y at 3.29 Å [distorted cuboctahedron]", "Pt1": "4 Al at 2.46 Å, 4 Rh at 2.97 Å and 4 Y at 3.29 Å [distorted cuboctahedron]", "Pt2": "5 Al (1 at 2.44 and 4 at 2.52 Å) and 4 Y at 3.20 Å", "Al1 and Al2": "4 Pt at 2.52 Å, 4 Al at 2.97 Å and 4 Y at 3.35 Å [distorted cuboctahedron]", "Al3": "3 Pt (1 at 2.44 and 2 at 2.46 Å), 2 Rh at 2.46 Å and 4 Y at 3.21 Å"}, "lowest_mixture_of_other_formulas": [{"formula": "Y3Pt5Al6", "space_group": "Immm", "share_of_atoms": 0.35, "formation_energy_eV_per_atom": -1.199, "structure_is_from": "our own calculations"}, {"formula": "Y2Pt4Al3", "space_group": "Cmce", "share_of_atoms": 0.225, "formation_energy_eV_per_atom": -1.257, "structure_is_from": "Alexandria"}, {"formula": "YPtAl", "space_group": "Pnma", "share_of_atoms": 0.225, "formation_energy_eV_per_atom": -1.241, "structure_is_from": "the Materials Project"}, {"formula": "RhAl", "space_group": "Pm-3m", "share_of_atoms": 0.2, "formation_energy_eV_per_atom": -1.167, "structure_is_from": "the Materials Project"}], "energy_above_that_mixture_meV_per_atom": 33}, "notes_on_the_results": {"notes": ["No lower state came from starting with parallel or opposed spins."]}, "run_times": {"relaxation_and_ground_state": ["The learned potential PET-MAD, first guess at the structure, which DFT may not use (10 atoms): 11 s on 4 vCPUs (AMD EPYC).", "r²SCAN single point, 8 runs (10 atoms): from 9 s (196 k-points, light settings) to 25 s (196 k-points, spin-polarised, light settings) on 4 vCPUs, summing to 2.2 min.", "r²SCAN single point, 4 runs (20 atoms, spin-polarised, light settings): from 16 s to 21 s (both of those: 108 k-points) on 16 vCPUs (AMD EPYC), summing to 73 s.", "r²SCAN relaxation (10 atoms, 200 k-points, 6 steps): 23 s on 4 vCPUs (AMD EPYC).", "r²SCAN single point with band energies (10 atoms, 256 k-points, bands at 126 k-points): 12 s on 16 vCPUs (AMD EPYC).", "r²SCAN single point with density of states (10 atoms, 147 k-points, 1,176-point k-mesh for the density of states): 19 s on 4 vCPUs (AMD EPYC).", "r²SCAN+SOC single point with density of states (10 atoms, 147 k-points, 1,176-point k-mesh for the density of states): 27 s on 16 vCPUs (AMD EPYC).", "Together these used 42 vCPU-minutes."]}}